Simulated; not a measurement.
{"formula": "C8H24AuIP2", "space_group": "Cmcm", "property": "electric field gradients and quadrupole couplings", "method": {"name": "r²SCAN+rVV10", "program": "dft", "known_error": "These runs use's own PAW data, which differ from the ground state's."}, "notes": ["The gradients are for atoms at rest. Vzz is the tensor's principal value of largest size. A coupling is the size of eQVzz/h, for the isotope's tabulated quadrupole moment Q (Stone, IAEA, INDC(NDS)-0833, 2021). A site's number counts its element's sites in the structure's order.", "Spin–orbit coupling is left out, which can move the gradients at and beside Au and I. In our tests it moved some heavy elements' by next to nothing, and Bi's in Bi₂Se₃ by over half.", "Our tests had no ²H. Where water or a CH₃, NH₃ or NH₄ group turns, a measured coupling is an average, and can be far smaller.", "The remaining notes are on the crystal's structure and ground state.", "In a crystal of molecules, the gap in r²SCAN+rVV10 was typically 35 to 45% narrower than by G₀W₀ in our tests.", "With spin–orbit coupling a gap in r²SCAN+rVV10 is usually too narrow, so it needn't be nearer the real one than the gap without."], "values": {"sites": {"Au": {"Vzz_1e21_V_per_m2": 73.1, "asymmetry": 0.06, "Vzz_axis": "along c", "isotope": "197Au", "quadrupole_coupling_size_MHz": 967, "highest_NQR_line_MHz": 484}, "C1": {"Vzz_1e21_V_per_m2": 1.2, "asymmetry": 0.19}, "C2": {"Vzz_1e21_V_per_m2": 1.16, "asymmetry": 0.15}, "C3": {"Vzz_1e21_V_per_m2": 0.96, "asymmetry": 0.39}, "P": {"Vzz_1e21_V_per_m2": -4.89, "asymmetry": 0.17}, "H1": {"Vzz_1e21_V_per_m2": 2.82, "asymmetry": 0.0, "isotope": "2H", "quadrupole_coupling_size_MHz": 0.195, "highest_NQR_line_MHz": 0.147}, "H2": {"Vzz_1e21_V_per_m2": 2.53, "asymmetry": 0.02, "isotope": "2H", "quadrupole_coupling_size_MHz": 0.175, "highest_NQR_line_MHz": 0.132}, "H3": {"Vzz_1e21_V_per_m2": 2.66, "asymmetry": 0.0, "isotope": "2H", "quadrupole_coupling_size_MHz": 0.184, "highest_NQR_line_MHz": 0.138}, "H4": {"Vzz_1e21_V_per_m2": 2.78, "asymmetry": 0.03, "isotope": "2H", "quadrupole_coupling_size_MHz": 0.192, "highest_NQR_line_MHz": 0.145}, "H5": {"Vzz_1e21_V_per_m2": 2.62, "asymmetry": 0.01, "isotope": "2H", "quadrupole_coupling_size_MHz": 0.181, "highest_NQR_line_MHz": 0.136}, "H6": {"Vzz_1e21_V_per_m2": 2.61, "asymmetry": 0.0, "isotope": "2H", "quadrupole_coupling_size_MHz": 0.181, "highest_NQR_line_MHz": 0.136}, "H7": {"Vzz_1e21_V_per_m2": 2.77, "asymmetry": 0.01, "isotope": "2H", "quadrupole_coupling_size_MHz": 0.192, "highest_NQR_line_MHz": 0.144}, "I": {"Vzz_1e21_V_per_m2": -1.76, "asymmetry": 0.54, "isotope": "127I", "quadrupole_coupling_size_MHz": 29.3, "highest_NQR_line_MHz": 8.37}}}, "structure": {"cell": {"a": 10.907, "b": 20.397, "c": 7.392}, "sites": [["Au", "4c", 0, 0.0701, 0.25], ["C", "8g", 0.1266, 0.9923, 0.25], ["C", "8g", 0.1508, 0.2304, 0.25], ["C", "16h", 0.2693, 0.1288, 0.0562], ["P", "8g", 0.1705, 0.1426, 0.25], ["H", "8g", 0.2225, 0.0071, 0.25], ["H", "8g", 0.2422, 0.2526, 0.25], ["H", "16h", 0.1012, 0.245, 0.1286], ["H", "16h", 0.108, 0.0374, 0.6306], ["H", "16h", 0.149, 0.3406, 0.5718], ["H", "16h", 0.2198, 0.1429, 0.5662], ["H", "16h", 0.2044, 0.4226, 0.5465], ["I", "4c", 0, 0.7888, 0.25]], "relaxed_in": "r²SCAN+rVV10", "starting_structure": "a calculated one from the Materials Project"}, "ground_state": {"method": "r²SCAN+rVV10", "program": "dft", "energy_above_hull_meV_per_atom": 55, "magnetic_order": "none"}, "notes_on_the_results": {"notes": ["By Löwdin's projections in the DFT code, Au's d orbitals hold 9.34 electrons, and dxy + dx²−y² − (dxz + dyz)/2 − dz² is −0.43, with z along the axis of Vzz. These counts move charge from anions to cations, so they compare only between sites with like neighbours, and to about 0.03 electron. A positive imbalance makes Vzz more positive, but uneven p orbitals, which aren't counted, often outweigh it.", "The gradient at Au is less sure than the known error says. Those of linear gold(I) were 11 to 38% too small, and those of square-planar gold(III) up to 1.9 mm/s off, most of all where the measured one is near zero."]}, "run_times": {"this_property": ["r²SCAN+rVV10 single point with electric field gradients (72 atoms, 48 k-points): 35 s on 4 vCPUs (Intel Xeon).", "r²SCAN+rVV10 single point (72 atoms, 48 k-points): 53 s on 16 vCPUs (Intel Xeon).", "Together these used 16 vCPU-minutes."]}}